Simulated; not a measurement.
{"formula": "YRh6Zn5", "space_group": "Immm", "property": "plasma frequency and Fermi velocity", "method": {"name": "r²SCAN", "program": "The DFT code and BoltzTraP2 26.3.1", "known_error": "In our tests on 28 metals, its plasma frequencies missed the measured ones by 13% in the median and were mostly too high, most of all in the magnets Fe and FeSn, at 1.7 and 2.6 times the measured."}, "notes": ["BoltzTraP2 interpolated the bands from 484 irreducible k-points. The sums over the Fermi surface are at 300 K, without spin–orbit coupling. The plasma frequency is Drude's, unscreened. All electrons are taken to have one mean free path λ, which isn't calculated. Correlations that make electrons heavier are left out."], "structure": {"cell": {"a": 4.318, "b": 6.164, "c": 12.899}, "sites": [["Y", "2a", 0, 0, 0], ["Rh", "4h", 0, 0.2256, 0.5], ["Rh", "8l", 0, 0.2634, 0.1733], ["Zn", "2d", 0.5, 0, 0.5], ["Zn", "4i", 0, 0, 0.3291], ["Zn", "4j", 0.5, 0, 0.1618]], "relaxed_in": "r²SCAN", "starting_structure": "a calculated one from the Alexandria database"}, "values": {"plasma_frequency_eV": 4.56, "rms_fermi_velocity_1e5_m_per_s": 5.13, "resistivity_times_mean_free_path_1e-16_ohm_m2": 12.8, "lowest_plasma_frequency_eV": 4.07, "highest_plasma_frequency_eV": 4.8, "resistivity_times_mean_free_path_along_best_axis_1e-16_ohm_m2": 11.3, "resistivity_times_mean_free_path_along_worst_axis_1e-16_ohm_m2": 15.9}, "ground_state": {"method": "r²SCAN", "program": "dft", "energy_above_hull_meV_per_atom": 22, "magnetic_order": "none"}, "notes_on_the_results": {"notes": ["The plasma frequency is 4.80 eV along b, 4.79 along a and 4.07 along c, with a root mean square of 4.56. On their own k-mesh, these sums have 0.43 states per eV and atom at the Fermi level.", "The resistivity times λ is 11.3 × 10⁻¹⁶ Ω m² along b, 12.0 along a and 15.9 along c, with a harmonic mean of 12.8."]}, "run_times": {"this_property": ["r²SCAN single point with band energies, 5 runs (12 atoms, 243 k-points): from 9 s (bands at 77 k-points) to 21 s (bands at 320 k-points) on 16 vCPUs (AMD EPYC), summing to 79 s.", "BoltzTraP2, band interpolation and Boltzmann transport, 3 runs (12 atoms, 9 bands): from 7 s (77 irreducible k-points) to 9 s (192 irreducible k-points) on 4 vCPUs (AMD EPYC), summing to 23 s.", "Together these used 23 vCPU-minutes."]}}